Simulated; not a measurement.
{"formula": "Ba2B6O9(OH)4", "space_group": "P2_1", "property": "Bader charges", "method": {"name": "r²SCAN, with Bader's analysis of the density", "program": "our DFT code", "known_error": "In our tests on over 100 crystals, our DFT code's and VASP's mean charges of an element differed by 0.01 e in the median, and by about 0.3 e at most, in perchlorates, where our DFT code's match a calculation with all the electrons."}, "notes": ["Sites are numbered by element in the order of the structure's list, and are given only where an element's atoms differ by 0.05 e or more.", "A Bader charge is not an oxidation state: in a salt it's usually smaller, and in an alloy it also counts how the atoms share the space.", "Our own script averages the atoms' charges, and gives any maximum of the density on a bond between two like atoms of a non-metal or metalloid to those atoms.", "The remaining notes are on the crystal's structure and ground state.", "The gap in r²SCAN is typically 20 to 30% too narrow, by our tests."], "values": {"mean_charges_e": {"Ba": 1.69, "H": 0.61, "B": 2.43, "O": -1.57}, "charges_of_unlike_sites_e": {"O1": -1.63, "O2": -1.64, "O3": -1.63, "O4": -1.42, "O5": -1.63, "O6": -1.64, "O7": -1.43, "O8": -1.62, "O9": -1.63, "O10": -1.63, "O11": -1.43, "O12": -1.45, "O13": -1.63}, "mean_basin_volumes_Å3": {"Ba": 24.1, "H": 2.0, "B": 1.3, "O": 14.2}}, "structure": {"cell": {"a": 6.837, "b": 8.721, "c": 8.474, "beta": 100.68}, "sites": [["Ba", "2a", 0.1952, 0, 0.2822], ["Ba", "2a", 0.2458, 0.1397, 0.7638], ["H", "2a", 0.184, 0.8017, 0.6051], ["H", "2a", 0.3228, 0.5477, 0.7381], ["H", "2a", 0.3789, 0.8387, 0.0062], ["H", "2a", 0.4416, 0.2692, 0.2095], ["B", "2a", 0.0721, 0.3544, 0.0574], ["B", "2a", 0.0955, 0.3638, 0.3667], ["B", "2a", 0.1403, 0.6344, 0.0527], ["B", "2a", 0.355, 0.5699, 0.4089], ["B", "2a", 0.367, 0.463, 0.9636], ["B", "2a", 0.4577, 0.2935, 0.4526], ["O", "2a", 0.0083, 0.5158, 0.0344], ["O", "2a", 0.0375, 0.2944, 0.2075], ["O", "2a", 0.063, 0.7747, 0.0794], ["O", "2a", 0.0823, 0.8736, 0.5573], ["O", "2a", 0.162, 0.5273, 0.3614], ["O", "2a", 0.2507, 0.2705, 0.4657], ["O", "2a", 0.2669, 0.465, 0.7924], ["O", "2a", 0.2802, 0.337, 0.039], ["O", "2a", 0.3351, 0.6137, 0.0411], ["O", "2a", 0.4087, 0.7232, 0.4078], ["O", "2a", 0.4171, 0.9459, 0.0173], ["O", "2a", 0.4879, 0.721, 0.6908], ["O", "2a", 0.4973, 0.962, 0.5481]], "relaxed_in": "r²SCAN", "starting_structure": "a measured one from the Crystallography Open Database"}, "ground_state": {"method": "r²SCAN", "program": "our DFT code", "energy_above_hull_meV_per_atom": 0, "magnetic_order": "none"}, "run_times": {"this_property": ["Our DFT code, r²SCAN single point with Bader charges (50 atoms, 90 k-points): 63 s on 16 vCPUs (AMD EPYC)."]}}